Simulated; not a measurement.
{"formula": "CuRuO4", "space_group": "Pnc2", "property": "magnetic ground state among collinear orders", "method": {"name": "r²SCAN", "program": "dft", "known_error": "On oxides and halides that come out as metals without a U in our tests, it told rightly whether a magnet has a net moment or is an antiferromagnet in 25 of 44, and gave moments to 32 of 38 that have no magnetic order. Its competing phases and elements may have used one too. Put on one zero, their energies agreed within 0.13 meV per atom in nine of ten, but about one magnetic run in fifty ended in another state."}, "notes": ["The moments are spins alone, and a site's is that within a sphere whose radius is about 0.4 of its atom's shortest bond. That holds only a third to three quarters of a 4d or 5d ion's spin.", "A label such as O1 counts that element's sites, in the structure's order.", "r²SCAN binds monovalent Cu in oxides too weakly against divalent Cu and the metal, by about 0.1 eV for each Cu atom in our test against measurement. So it makes Cu₂O unstable against CuO and Cu, though the real one is stable.", "Without a U, r²SCAN can turn an insulating oxide or halide with moments into a metal.", "r²SCAN can give a metal moments that are too large, or that the real one lacks, and can choose the wrong order."], "caution": "Some of these results are doubtful; see the notes after them.", "structure": {"cell": {"a": 4.899, "b": 4.393, "c": 5.565}, "sites": [["Cu", "2a", 0, 0, 0], ["Ru", "2b", 0.5, 0, 0.3162], ["O", "4c", 0.1791, 0.2284, 0.2718], ["O", "4c", 0.3353, 0.745, 0.5496]], "relaxed_in": "r²SCAN", "starting_structure": "a calculated one from the Alexandria database"}, "values": {"magnetic_order": "antiferromagnetic", "kind_of_order_is_decided_in_this_method": true, "net_moment_μB_per_formula_unit": 0.0, "site_moments_μB": {"Cu": [0.73, -0.73], "Ru": [1.03, -1.03], "O1": [0.16, -0.16], "O2": [0.04, -0.04]}, "list_of_orders": [{"order": "the ground state's order (spins opposed in none of the Cu–Ru pairs at 3.03 Å, all at 3.44 Å, all of the Ru–Ru pairs at 3.55 Å and none of the Cu–Cu pairs at 5.60 Å)", "energy_meV_per_magnetic_atom": -26}, {"order": "Cu opposed to Ru (spins opposed in all of the Cu–Ru pairs at 3.03 Å, all at 3.44 Å, none of the Ru–Ru pairs at 3.55 Å and none of the Cu–Cu pairs at 5.60 Å) (0.7 μB on Ru)", "energy_meV_per_magnetic_atom": 0}, {"order": "spins opposed in half of the Cu–Ru pairs at 3.03 Å, half at 3.44 Å, half of the Ru–Ru pairs at 3.55 Å and all of the Cu–Cu pairs at 5.60 Å (0.6 μB on Ru)", "energy_meV_per_magnetic_atom": 1.2}]}, "ground_state": {"method": "r²SCAN", "program": "dft", "energy_above_hull_meV_per_atom": 35}, "notes_on_the_results": {"notes": ["By their coarse meshes of k-points, the list's energies can be several meV off.", "Spins are parallel out to 3.02 Å, and opposed in all of the Cu–Ru pairs at 3.45 Å and in all of the Cu–Cu pairs at 3.55 Å. The spins form alternating (010) layers, 2.2 Å apart.", "This is the lowest state found from 20 collinear starts. The list's distances and energies, per Cu or Ru atom, are from rougher runs with fewer k-points, on the structure relaxed from parallel spins. With the two compared states relaxed and with the full k-points, this state lies 36 meV per Cu or Ru atom below the state that parallel spins led to. Some spins of a parallel start turned over by themselves, so there is no relaxed parallel state to compare with. The list leaves out further states, from +5.8 up.", "The ground state leaves out spin–orbit coupling, which is strong on Ru, and can change or remove the moments, and with them the order and any gap."]}}